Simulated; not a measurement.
{"formula": "(NH4)6Sb4(SO4)3F12", "space_group": "P3", "property": "the electronic and static permittivities, Born charges and optical vibrations at Γ", "method": {"name": "the dielectric response, starting from the crystal as relaxed in HSE06+D3", "program": "our DFT code", "run_in": "HSE06", "by_quantity": ["birefringence: HSE06, of the electrons alone, at long wavelengths; in size", "refractive index: HSE06, of the electrons alone, at long wavelengths"], "in_general": "Perturbation theory gives the electronic permittivity and, except in most magnets, the Born charges. Where it can't take the ground state's functional, another stands in. Harmonic vibrations give the ions' part. Against measurements, r²SCAN's electronic permittivity was typically 5% off (HSE06's 2%), at worst 31% high or 66% low, and the top frequency 3%. Across 120 crystals, r²SCAN's static permittivity was typically 4% off below 20, and 21% above. Our DFT code gives the electrons' response and force constants. A repeat uses VASP. Our own scripts take slopes where runs give only forces or Berry phases, impose symmetry and sum rules, find the modes, and apply Gonze and Lee's formulas.", "caveats": ["Those differ slightly, which adds to the error of any difference between the runs, and can by itself fail a check."]}, "caution": "Some of these results are doubtful; see the notes after them.", "values": {"electronic_permittivity": 2.44, "static_permittivity": null, "refractive_index": 1.563, "birefringence": 0.009, "lowest_optical_vibration_at_Γ_in_cm⁻¹": null, "highest_vibration_at_Γ_without_the_longitudinal_shift_in_cm⁻¹": null, "highest_vibration_at_Γ_with_the_longitudinal_shift_in_cm⁻¹": null}, "structure": {"cell": {"a": 16.992, "c": 7.475}, "sites": [["N", "3d", 0.0213, 0.2621, 0], ["N", "3d", 0.0552, 0.4901, 0.6967], ["N", "3d", 0.1338, 0.738, 0.4669], ["N", "3d", 0.2655, 0.2313, 0.778], ["N", "3d", 0.391, 0.1175, 0.3591], ["N", "3d", 0.4563, 0.3913, 0.1508], ["H", "3d", 0.0016, 0.5608, 0.1666], ["H", "3d", -0.0229, 0.2027, 0.0643], ["H", "3d", 0.0254, 0.7932, 0.753], ["H", "3d", 0.0417, 0.2481, 0.8808], ["H", "3d", 0.0461, 0.4819, 0.56], ["H", "3d", 0.1279, 0.7204, 0.5986], ["H", "3d", 0.0748, 0.5552, 0.7346], ["H", "3d", 0.0776, 0.2976, 0.0784], ["H", "3d", 0.1031, 0.4735, 0.7339], ["H", "3d", 0.0908, 0.7622, 0.4362], ["H", "3d", 0.1194, 0.6825, 0.3897], ["H", "3d", 0.1994, 0.7866, 0.441], ["H", "3d", 0.2573, 0.1702, 0.7362], ["H", "3d", 0.2787, 0.2394, 0.9133], ["H", "3d", 0.309, 0.0091, 0.9781], ["H", "3d", 0.3185, 0.282, 0.7066], ["H", "3d", 0.3347, 0.1169, 0.3094], ["H", "3d", 0.3924, 0.06, 0.3222], ["H", "3d", 0.3979, 0.3295, 0.1666], ["H", "3d", 0.39, 0.1202, 0.4956], ["H", "3d", 0.4486, 0.1727, 0.3129], ["H", "3d", 0.4515, 0.0051, 0.756], ["H", "3d", 0.5032, 0.4006, 0.2472], ["H", "3d", 0.4825, 0.3959, 0.0254], ["Sb", "1a", 0, 0, -0.0037], ["Sb", "1b", "1/3", "2/3", 0.4798], ["Sb", "1c", "2/3", "1/3", 0.3876], ["Sb", "3d", 0.0221, 0.1566, 0.5044], ["Sb", "3d", 0.2259, 0.734, 0.9667], ["Sb", "3d", 0.5016, 0.2005, 0.874], ["S", "3d", 0.1226, 0.5134, 0.2433], ["S", "3d", 0.1978, 0.1755, 0.2327], ["S", "3d", 0.4948, 0.3601, 0.6063], ["O", "3d", 0.016, 0.8155, 0.4162], ["O", "3d", 0.0381, 0.8814, 0.123], ["O", "3d", 0.0367, 0.45, 0.3294], ["O", "3d", 0.1271, 0.4823, 0.0598], ["O", "3d", 0.129, 0.6036, 0.2293], ["O", "3d", 0.2062, 0.0922, 0.2453], ["O", "3d", 0.1996, 0.5203, 0.3476], ["O", "3d", 0.2807, 0.2492, 0.1555], ["O", "3d", 0.4126, 0.3627, 0.5619], ["O", "3d", 0.4744, 0.2642, 0.6155], ["O", "3d", 0.5297, 0.4026, 0.7839], ["O", "3d", 0.5654, 0.4078, 0.4688], ["F", "3d", 0.0585, 0.2677, 0.3763], ["F", "3d", 0.1058, 0.6654, 0.8445], ["F", "3d", 0.1022, 0.032, 0.8318], ["F", "3d", 0.1031, 0.2354, 0.6968], ["F", "3d", 0.1696, 0.7887, 0.1008], ["F", "3d", 0.179, 0.4312, 0.7742], ["F", "3d", 0.2371, 0.6545, 0.6439], ["F", "3d", 0.2465, 0.0699, 0.6187], ["F", "3d", 0.3973, 0.2036, 0.9716], ["F", "3d", 0.4183, 0.0991, 0.7239], ["F", "3d", 0.4664, 0.0989, 0.0423], ["F", "3d", 0.5619, 0.274, 0.2255]], "relaxed_in": "HSE06+D3", "starting_structure": "one from the Crystallography Open Database (Waskowska and Lis, Acta Crystallographica C (39,1983-), 1988), to which we added H by geometry, and in which we moved one misplaced Sb site"}, "notes_on_the_results": {"notes": ["Our DFT code calculated the response to a field by perturbation theory in HSE06, for the relaxed crystal. The field's k-mesh was a little too coarse. So the response is corrected by two thirds of the change that r²SCAN shows from that mesh to a converged one, since HSE06's electronic permittivity changed by about that share in our tests. Uncorrected, its mean is 2.44.", "Electronic permittivity ε∞, with the ions held: 2.43 in the plane of a and b and 2.46 along c, with a mean of 2.44. Well below the gap and above the vibrations, the mean gives a refractive index of 1.563, and the birefringence is 0.009, with the higher index for a field along c.", "Born charges in e, as means over directions, with their range over an element's sites: N −0.68 to −0.54, H +0.40 to +0.60, Sb +3.45 to +3.67, S +3.57 to +3.67, O −1.70 to −1.53, F −1.23 to −1.02.", "The run for the vibrations at Γ was stopped at our time limit, so neither they nor the static permittivity are given."], "on_the_method": {"caveats": ["Our DFT code calculated the response to a field by perturbation theory in HSE06, for the relaxed crystal. The field's k-mesh was a little too coarse. So the response is corrected by two thirds of the change that r²SCAN shows from that mesh to a converged one, since HSE06's electronic permittivity changed by about that share in our tests."]}}, "run_times": {"this_calculation": ["Our DFT code, HSE06+D3 DFPT Γ-point phonons with their ground state (183 atoms, 3 k-points): 14 h on 32 vCPUs (Intel Xeon).", "Our DFT code, r²SCAN DFPT Γ-point phonons with their ground state (183 atoms, 3 k-points): 9.1 h on 16 vCPUs (AMD EPYC).", "Our DFT code, r²SCAN DFPT Γ-point phonons with their ground state, unfinished (183 atoms, 9 k-points): 20 h on 32 vCPUs (Intel Xeon).", "Our DFT code, HSE06 single point (183 atoms, 2 k-points): 84 s on 16 vCPUs (AMD EPYC).", "Our DFT code, HSE06 DFPT permittivity and Born charges with their ground state (183 atoms, 2 k-points): 2.4 h on 32 vCPUs (Intel Xeon).", "Our DFT code, r²SCAN DFPT permittivity and Born charges with their ground state (183 atoms, 2 k-points): 12 min on 16 vCPUs (AMD EPYC).", "Our DFT code, r²SCAN DFPT permittivity and Born charges with their ground state (183 atoms, 9 k-points, further k-points of its own for the field's response): 7.7 min on 16 vCPUs (AMD EPYC).", "Together these used 1304 vCPU-hours."]}}